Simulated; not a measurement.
{"formula": "NaCr3O8", "space_group": "C2/m", "property": "orbital make-up of the electronic states", "method": {"name": "r²SCAN+U (U = 1 eV on Cr), with Löwdin's projections of the states", "program": "our DFT code", "known_error": "In our tests on eleven compounds of Cr to Ni, VASP's U, which acts on other orbitals than our DFT code's, gave the d states 1 to 9 points more of the valence edge, in one made the lowest empty state another band's, and moved the d states' centre up by up to 0.4 eV and the anion's p down by up to 0.6 in the five where those were compared, while another choice of orbitals often changes a share by 10 to 60% of itself."}, "notes": ["Our DFT code projects the states on free atoms' orbitals, made orthogonal by Löwdin's method, and our own script averages over energy, so counts and shares are approximate.", "A shell's centre is the mean energy of the middle 80% of its filled states, over all its element's atoms, and its marks are the means around their 10% and 90% points. Its count includes its share of the bonds, so a formally empty shell has one too.", "What a shell has below the lowest energy that is counted, as in the 2s bands of N, O and F, is left out, so its count can be short.", "Energies are from the valence-band top, and states are counted down to −12 eV. A shell may have gaps between its marks, so its centre is a mean and needn't be a level. Weight in a distant band can pull a mark far out, and the centre too.", "The U lowers the filled states of the shell that it acts on and raises the empty ones, so these figures depend on its size.", "The shares of the highest filled and the lowest empty state are means over any states that are degenerate with them. Those within 0.3 eV can differ, since a flatter band nearby can outweigh that state.", "The rest of the states lies in shells that aren't named, such as most elements' outer s, or in no orbital, as between the atoms. Most metals' empty p shells aren't projected on, so their neighbours' counts and shares take in part of that weight.", "The remaining notes are on the crystal's structure and ground state.", "In our tests on oxides, the gap in r²SCAN with a U missed measured ones by 0.5 eV on average, and was about as often too wide as too narrow.", "r²SCAN+U can choose the wrong magnetic order, or give one to a crystal that really has none."], "structure": {"cell": {"a": 8.458, "b": 5.468, "c": 6.801, "beta": 89.5}, "sites": [["Na", "2a", 0, 0, 0], ["Cr", "2c", 0, 0, 0.5], ["Cr", "4i", 0.3608, 0, 0.274], ["O", "4i", 0.2263, 0, 0.4481], ["O", "4i", 0.2811, 0, 0.0637], ["O", "8j", 0.0274, 0.2478, 0.7061]], "relaxed_in": "r²SCAN+U (U = 1 eV on Cr)", "starting_structure": "a calculated one from the Materials Project"}, "values": {"filled_shells": {"Cr 3d": {"electrons_per_atom": 3.9, "centre_eV": -3.8, "lower_mark_eV": -5.2, "upper_mark_eV": -0.4}, "O 2p": {"electrons_per_atom": 4.7, "centre_eV": -2.99, "lower_mark_eV": -5.1, "upper_mark_eV": -1.1}}, "shares_within_0.3_eV_of_the_valence_band_top_percent": {"Cr 3d": 56, "O 2p": 41, "the rest": 3}, "shares_within_0.3_eV_of_the_conduction_band_bottom_percent": {"Cr 3d": 63, "O 2p": 30, "the rest": 7}, "shares_of_the_highest_filled_state_percent": {"Cr 3d": 52, "O 2p": 45, "the rest": 3}, "shares_of_the_lowest_empty_state_percent": {"Cr 3d": 71, "O 2p": 23, "the rest": 6}}, "ground_state": {"method": "r²SCAN+U", "program": "our DFT code", "energy_above_hull_meV_per_atom": 0, "magnetic_order": "antiferromagnetic"}, "run_times": {"this_property": ["Our DFT code, r²SCAN+U single point with density of states (24 atoms, 96 k-points, 768-point k-mesh for the density of states, spin-polarised): 2.4 min on 16 vCPUs (AMD EPYC)."]}}